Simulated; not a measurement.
{"formula": "SrFe2As2", "space_group": "I4/mmm", "property": "surface energy and work function", "of": {"face": "(1 0 1)", "termination": "half a plane of Sr, with Fe at 0.95 Å beneath it as cut"}, "method": {"name": "r²SCAN on a slab", "program": "dft", "known_error": "In our r²SCAN tests on four faces of Fe and Ni, work functions were 0.25 to 1.0 eV too low, and Fe's mean surface energy matched measurement; other magnets' are untested."}, "notes": ["The slab was started in the crystal's magnetic order, and no other was tried at the face.", "The surface stress is rough: in our test on one face of a metal, it went from 0.8 to 1.9 N/m with the mesh and the thickness.", "The moments are sizes, for each element's outermost atoms, however deep those lie. Each is within a sphere whose radius is about 0.4 of its atom's shortest bond, so a change in that bond at the face changes the value by that alone.", "The cut leaves half of one plane on each side, and a face that ends in a whole plane can have very different values.", "The cut breaks 15.2 Sr–As (3.27 to 3.36 Å), 7.6 Fe–As (2.43 Å) and 7.6 Fe–Fe (2.75 to 2.87 Å) bonds per nm², for the two new faces together.", "The slab is bare and stoichiometric. A learned potential (PET-OMat) chose its cut and starting positions, from which r²SCAN relaxed it. A reconstruction may have been missed, and no other thickness was tried.", "The remaining notes are on the crystal's structure and ground state.", "In square sheets of Fe in tetrahedra, r²SCAN gives moments that are too large, and often a gap. Real crystals with such sheets are mostly metals, with smaller moments or, as in FeSe and LiFeAs, no magnetic order.", "r²SCAN can give a metal moments that are too large, or that the real one lacks, and can choose the wrong order."], "caution": "The crystal's structure or ground state is in some doubt; see the notes after the results.", "structure": {"cell": {"a": 3.973, "c": 12.663}, "sites": [["Sr", "2a", 0, 0, 0], ["Fe", "4d", 0, 0.5, 0.25], ["As", "4e", 0, 0, 0.3611]], "relaxed_in": "r²SCAN", "starting_structure": "a measured one from the Crystallography Open Database", "slab": {"atoms": 30, "thickness_A": 11.4, "surface_cell": {"a": 6.95, "b": 7.95, "gamma": 72.7}}}, "values": {"surface_energy_J_per_m2": 1.0, "work_function_eV": 2.87, "tensile_surface_stress_averaged_over_directions_N_per_m": 0.0, "outer_atoms_move_out_from_slab_middle_A": {"Sr": -0.32}, "moment_within_spheres_of_topmost_atoms_μB": {"Fe": 2.78}, "their_moment_within_spheres_in_the_crystal_μB": {"Fe": 2.86}}, "ground_state": {"method": "r²SCAN", "program": "dft", "energy_above_hull_meV_per_atom": 0, "magnetic_order": "antiferromagnetic"}, "notes_on_the_results": {"notes": ["Another cut of this face gives 0.96 J/m².", "The remaining notes are on the crystal's structure and ground state.", "In its magnetic order, a distortion strains the crystal by up to 2.1%, which is averaged out in the structure that is given."]}, "run_times": {"this_property": ["The learned potential PET-OMat, first guess at the structure, which DFT may not use (10 atoms): 15 s on 4 vCPUs (Intel Xeon).", "The learned potential PET-OMat, screening and relaxations of candidate slabs, 3 runs (at most 96 atoms): from 72 s (1 face) to 4.1 min (12 faces) on 16 vCPUs, summing to 6.8 min.", "r²SCAN relaxation in a fixed cell, 4 runs (spin-polarised, cell with vacuum): from 40 s (20 atoms, 49 k-points, 5 steps) to 4.1 min (30 atoms, 30 k-points, 7 steps) on 16 vCPUs, summing to 7.6 min.", "r²SCAN single point, 7 runs (spin-polarised): from 28 s (10 atoms, 1,100 k-points) to 2.0 min (30 atoms, 56 k-points, cell with vacuum) on 16 vCPUs (AMD EPYC), summing to 7.0 min.", "r²SCAN single point with band energies (20 atoms, 100 k-points, bands at 28 k-points, spin-polarised, cell with vacuum): 95 s on 16 vCPUs (AMD EPYC).", "Together these used 6.1 vCPU-hours.", "These runs were for 4 cuts of its faces together."]}}